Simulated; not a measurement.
{"fragment": "CH3NC", "formula": "C2H3N", "face": "RuAl(100)", "about": "Part of a network of reactions for the thermal atomic layer deposition of RuAl on itself. The slab was cut from the crystal at rev-vdW-DF2's lattice (a = 2.993 Å), and is 8.8 Å thick, with its lowest 57% of atoms held and Al outermost. In rev-vdW-DF2 it had the lowest surface energy of 8 endings of 5 low-index faces that aren't polar, each in its smallest cell, at chemical potentials midway between those of the film's equilibria with its two neighbouring solids. In rev-vdW-DF2's tests of this slab with Cl, CO and an adatom, a finer k-mesh than the energies' moved an energy of adsorption by up to 0.02 eV (0.9%), a wider cell (where the site was the same) by 0.02 eV (0.9%), and more held layers by 0.02 eV (1.2%), where the percentages are of those energies' mean size.", "method": "Plane-wave PAW DFT. rev-vdW-DF2 made the structures and vibrations, from starts that learned potentials proposed, and r²SCAN+rVV10, optB88-vdW and RPBE are single points on those structures. optB88-vdW is close kin to rev-vdW-DF2, so their agreement shows little, and RPBE has no dispersion, so it binds large fragments too weakly. A star marks what is adsorbed. Each fragment is alone in its cell on a clean face, where a film that grows is crowded and rough. Energies are electronic, with no zero-point energy unless they say so. The slab is Al48Ru36, with its lowest 48 atoms held, in a cell of 1.07 nm² by 25 Å, with a dipole correction. Its k-mesh is 2×2 shifted for structures and 3×3 for energies, which are extrapolated from a Gaussian smearing of 0.2 eV. Each energy had a search for lower electronic states. rev-vdW-DF2's also tested for a magnet, and the other methods have spin only where it found one. Free molecules and solids were relaxed in rev-vdW-DF2 too, in cells and meshes of their own, and each method has one cutoff for them and the slab. Atoms count as bonded within 1.22 times the sum of their covalent radii plus 0.1 Å, and hollows of different stacking aren't told apart. Wavenumbers are with the slab held still, so by the reduced mass the stretch of a bond to one of its atoms is too low, by up to about half where that atom is much the lighter.", "search": "The learned potential PET-MAD relaxed 112 starts, which were made by docking it at random sites. It then tried 64 changes to the lowest. Another learned potential relaxed 144 more starts. DFT relaxed 2 of the proposed structures.", "known_errors": ["Against 9 binding energies of H, O and small molecules on Ru, Rh and Ir, derived from measurements, the mean absolute error was 0.33 eV (29% of the mean size) in rev-vdW-DF2, 0.49 (43%) in r²SCAN+rVV10, 0.33 (29%) in optB88-vdW and 0.29 (25%) in RPBE. In rev-vdW-DF2, all of them were too strong. RPBE's error is mostly that of NH₃ and two alkanes, which it binds too weakly or not at all. In rev-vdW-DF2, 7 differences between them of over 0.2 eV (0.61 on average) were 25% off, and 100% had the right sign. So rev-vdW-DF2 missed our pass mark (0.2 eV and 25%, with differences under 50% off and 85% right in sign). Trends between faces are barely tested. No measured case had a halogen, a precursor or a large ligand, or was on Mo or a compound.", "A random 75 early fragments were searched again, about three times as hard and from another seed. In rev-vdW-DF2 that found a state over 0.1 eV lower (3% of a mean formation energy) in 6 of them, by at most 0.8 eV. The larger ones among them had had about 50 to 65 starts on PET-MAD, where later ones have 112."], "formation_energy_eV": {"reaction": "2 CH4(g) + NH3(g) → CH3NC* + 4 H2(g)", "rev-vdW-DF2": 2.71, "r²SCAN+rVV10": 3.3, "optB88-vdW": 2.6, "RPBE": 3.59, "range": "0.99 eV, 32% of their mean size (0.70 eV without RPBE)", "signs": "agree"}, "in_rev-vdW-DF2": {"bonded": "C to 4 Al and 1 Ru; N to 2 Al", "bonds_to_the_slab_Å": {"C1–Al(s)": [2.0, 2.0, 2.44, 2.44], "C1–Ru(s)": [2.27], "N2–Al(s)": [2.01, 2.01]}, "own_bonds_Å": {"C1–N2": 1.46, "N2–C3": 1.46, "C3–H4": 1.1, "C3–H5": 1.1, "C3–H6": 1.1}, "bader_charge_e": -2.4, "bader_charges_e": {"C1": -1.23, "N2": -1.48, "C3": 0.33, "H4": -0.0, "H5": -0.01, "H6": -0.0}, "work_function_eV": {"clean": 3.36, "with_it": 3.55}, "d_band_centre_of_the_bonded_atoms_when_clean_eV": -1.24, "largest_move_of_a_slab_atom_Å": 0.17, "wavenumbers_cm-1": "133 146 213 292 333 389 470 536 855 1099 1102 1122 1383 1420 1445 2894 2952 2981", "poses_and_their_eV_above_it_on_the_structures_mesh": [["C to 4 Al and 1 Ru; N to 2 Al", 0.0], ["C to 4 Al and 1 Ru; N to 1 Al", 0.12]], "structure_Å": "C1 0.00 0.00 0.88; N2 0.74 1.11 1.49; C3 0.77 1.15 2.95; H4 1.23 0.23 3.35; H5 1.35 2.03 3.28; H6 -0.26 1.22 3.35; Ru(s) 0.19 0.28 -1.36; Al(s) -1.85 -0.13 0.14; Al(s) -0.12 2.31 0.13; Al(s) 2.18 0.78 0.13; Al(s) 0.59 -1.76 0.14"}, "run_times": ["a search for a fragment's poses with the learned potential PET-MAD (90 atoms): 434 s on 16 vCPUs (AMD EPYC).", "relaxations with a learned potential, and not DFT (90 atoms): 11 s on one shared H100.", "rev-vdW-DF2 relaxation of a slab, 3 runs (84 to 90 atoms): 28 to 108 s each on 16 vCPUs (AMD EPYC).", "rev-vdW-DF2 single point on a slab, with a search for lower electronic states, 3 runs (84 to 90 atoms): 19 to 337 s each on 16 vCPUs (AMD EPYC).", "r²SCAN+rVV10 single point on a slab, with a search for lower electronic states, 2 runs (84 to 90 atoms): 89 to 113 s each on 16 vCPUs (AMD EPYC).", "optB88-vdW single point on a slab, with a search for lower electronic states, 2 runs (84 to 90 atoms): 42 to 58 s each on 16 vCPUs (AMD EPYC).", "RPBE single point on a slab, with a search for lower electronic states, 2 runs (84 to 90 atoms): 21 to 43 s each on 16 vCPUs (AMD EPYC).", "rev-vdW-DF2 force constants of an adsorbate by finite differences in the DFT code (90 atoms): 582 s on 16 vCPUs (AMD EPYC)."]}